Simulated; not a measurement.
{"title": "Selective deposition: HfCp(NMe₂)₃ [(cyclopentadienyl)tris(dimethylamido)hafnium] on a layer of the inhibitor IMe [1,3-dimethylimidazol-2-ylidene] on amorphous SiO₂ with 4.1 OH per nm²", "layer": {"each_molecule_binds_by": "IMe + H* → C₅H₉N₂*", "molecules_in_the_full_cell": 1, "molecules_per_nm2": 0.7, "note": "The layer is taken as given here, whether or not it would form and last at a process's temperature."}, "notation": "A star marks what is bound to the surface, and an inhibitor's group is written as its formula in square brackets.", "series": [{"series": "Selective deposition: HfCp(NMe₂)₃ [(cyclopentadienyl)tris(dimethylamido)hafnium] on a layer of IMe [1,3-dimethylimidazol-2-ylidene] on each surface", "what_changes": "the surface"}, {"series": "Selective deposition: each precursor on a layer of IMe [1,3-dimethylimidazol-2-ylidene] on amorphous SiO₂ with 4.1 OH per nm²", "what_changes": "the precursor"}, {"series": "Selective deposition: HfCp(NMe₂)₃ [(cyclopentadienyl)tris(dimethylamido)hafnium] on a layer of each inhibitor on amorphous SiO₂ with 4.1 OH per nm²", "what_changes": "the inhibitor"}], "method": {"slab": "The slab was cut from a glass that the learned potential PET-MAD-S 1.6 quenched from the melt, and that r²SCAN+rVV10 relaxed to zero stress. Its lower part is held, and the cut bonds there are capped with H or OH. That potential chose which silanols to condense, and annealed the top, and r²SCAN+rVV10 then chose among several forms. Learned potentials proposed the layer's packing. For this record DFT relaxed all but the 34 held atoms of the slab's 116 (Si₂₉C₅H₂₀N₂O₆₀), in a periodic cell of 12.05 by 12.04 Å at 91° (1.45 nm²) that is 30 Å high.", "dft": "Plane-wave PAW DFT, with a cutoff of 540 eV (around which the plane waves fade out), the Γ point alone, Gaussian smearing of 0.01 eV and a dipole correction. Each gas is one molecule in a box, at the same cutoff. Structures were converged on r²SCAN+rVV10's own forces, to 0.05 eV/Å, or at worst 0.1, unless a doubt says otherwise, by our optimiser, in which a learned potential only chooses the next point. Each energy is then a single point with a search for lower electronic states, magnetic ones included. The values in HSE06-D3(BJ), optB88-vdW, rev-vdW-DF2 and ωB97M-V are such single points on r²SCAN+rVV10's structures, and not those methods' own minima or saddles.", "search": "The structures were proposed by the potential PET-MAD (PET-MAD-S 1.6, learned from r²SCAN without spin), with D3(BJ) added. For binding, the whole precursor was dropped on the layer from up to 32 starts, and the lowest were briefly annealed with the layer. A reaction's own start counts as bound too, unless the potential's way in to it has a hump that would hinder it. A lower start behind such a hump is noted, or listed as a reaction if it binds by over 1.8 eV. Each search's energies count from the lowest, in DFT, of a few forms of the layer alone, among them any lower one that it had itself made. These reactions were searched, unless a note says otherwise: the sort that is fastest on the clean face and up to two others, at the roomiest places that the layer leaves, and the likeliest of a few sorts of attack on the inhibitor. For each, the precursor was lowered into the layer from up to 32 starts, held with its bonds half made, and annealed. The lowest structures were climbed to saddles, or scanned along those bonds. Where the top was low, the precursor was also drawn back out by stages, to look for a higher point on its way in. DFT then converged the best path's top and its products, but didn't follow the path between them. A saddle has a negative curvature in DFT along the reacting bonds, and may have soft unstable motions besides. Where none was reached, the top is a structure that springs held, without the springs' energy, which can lie above or below the true saddle. Where the way in has a top too, the values are for the one whose free energy at 500 K is estimated to be higher, and each rate takes whichever is higher by its own method and temperature. A second learned potential also annealed some of the best structures, and its structure is used where DFT found that clearly lower. A lower pose or path, or another reaction altogether, may exist.", "warnings": "The optimiser's points go through the program's interface for dynamics, which can warn of a trajectory's energy whenever the search jumps to an unrelated structure. A real change of electronic state at a given structure shows against its single point, and is then listed as a doubt.", "states": "All of these are r²SCAN+rVV10's, unless a key names another method. An atom's number is its place in the cell, and a bonded neighbour is any atom within about 1.3 times the sum of the covalent radii, which at a saddle can be a mere contact. Energies count from the surface before the step, with any arriving gas far away. A slab's gap and edges are those of the whole thin slab at its k-points, surface states and underside included, so they aren't the material's own. The dipole is the whole cell's, and is positive where its positive end is on top. The room above a site is the mean distance to the inhibitors' nearest heavy atom from points 1.5, 3 and 4.5 Å above it, each counted up to 6 Å. Positions are those of the precursor and the atoms that hold it, with the vacuum along +z.", "rates": "Rates are by transition-state theory, from each named method's energies on r²SCAN+rVV10's structures, with a value for each temperature. The spread is the range of the methods' logarithms. rev-vdW-DF2 and optB88-vdW are close kin, so their agreement shows little. Gases are ideal, with their translation, rigid rotation, symmetry number and spin. Calculated vibrations are r²SCAN+rVV10's harmonic ones, of the whole molecule and of the surface's light atoms that it engages. A small imaginary one counts as real, and any under 50 cm⁻¹ is raised to that. Estimated vibrations come from a rule of ours, which turns a gas's rigid motions into soft vibrations and is fitted to calculated ones, so their prefactors are only typical ones. On 919 calculated states, most of them outside that fit, it misses the free energy's thermal part by 12% on average (about 13-fold in a rate at 280 °C), and by far more with bulky ligands, so it's shifted to match a like calculated state where there is one. For a bulky precursor that is bonded or reacting on an insulator's layer, that shift instead comes from fits of ours to how tightly its structure is held, made on about 4,000 calculated states. With each face left out in turn, they miss those states' thermal part by 5% on average (about threefold in a rate at 250 °C). They're less sure in the most crowded states, and at a top that is no saddle. Every site is taken to cover 0.2 nm², to match the calculated one, to ignore its neighbours and to trap each molecule that strikes it while it's empty. Desorption follows from that by detailed balance. “At once” marks a constant over kT/h, about 10¹³ s⁻¹, where this theory fails and no spread is given. A reaction's rate is how fast an unreacted site is converted for good, if that were its only reaction. A product can fall back until its by-product leaves, or until a further step uses it up, which is assumed to take a second. Only the time that a site spends unreacted is counted, so a rate can exceed that step's. The rate includes the wait for a molecule, so it can't exceed the collisions, and methods that all reach that limit may still differ on the barrier. Tunnelling, other conformers and a weakly bound molecule's free gliding are left out, so the spread isn't the whole error. These are single steps on an ideal face, and not rates of growth."}, "known_errors": ["This method's transition states missed our check against measurements: r²SCAN+rVV10 put 18 of 19, mostly of small molecules on silicon and metals, lower against the gas than experiments do, and was off by 0.38 eV on average (76% of their mean size, or 3.7 decades in a rate at 250 °C), and rev-vdW-DF2 by 0.30 eV (59%). A second check judged r²SCAN+rVV10's mean errors by pass marks that we fixed beforehand. Its measurements are mostly of small molecules, and its desorptions mostly of weakly bound ones, near 200 K. The 55 free-energy barriers to desorption from metals were 22% off, mostly too high, which passes, but is no better than guessing one value for all (rev-vdW-DF2 was 30% off, mostly too low, and misses). Without Au and Ag r²SCAN+rVV10's error is 32%, which would miss. The 31 on bare oxides and graphite were 18% off, which passes (rev-vdW-DF2 was 29% off, and misses). The 20 prefactors of desorption were 1.5 decades off, mostly too high, which only just passes, but is no better than guessing one value for all. The 16 free-energy barriers to a first reaction on metals were 26% off, mostly too low, which misses (rev-vdW-DF2 was 26% off, mostly too low, and misses). The 14 free-energy barriers to a layer's decomposition on metals were 51% off, mostly too high, which misses, and is no better than guessing one value for all (rev-vdW-DF2 was 50% off, and misses). The worst was four times too high, in a perfect layer that left its fragments no free site, and 3 more layers gave no value. The 10 chances that a precursor reacts at a collision were 4.2 decades off, too high in 8, which misses, and is no better than guessing one value for all (rev-vdW-DF2 was 4.0 decades off, too high in 8, and misses). About half of those references are our estimates from the dose that saturates a face, whereas the calculation is for its best site. The 12 chances that H₂ or CH₄ reacts at a collision with a metal were 1.6 decades off, too high in 12, which passes (rev-vdW-DF2 was 1.0 decades off, too high in 10, and passes). The 43 full layers' densities were 27% off, which misses. On metals the outcome was right for 42 of 43 molecules that react on heating, and 18 of 27 that leave whole, which misses. Another 5 of its slowest cases hadn't ended. No rate was checked for a precursor of Mo, Ru or Hf, on a native oxide, or for any precursor on a layer.", "The layer is one packing in a small periodic cell, on an ideal slab, and a missing molecule repeats in every cell. A real layer has a range of gaps, and boundaries and dirt, and can spread aside to make room. A co-reactant can also change it, as by hydrolysing a silane's remaining ligands. So these numbers don't say whether a real film grows. No barrier in a layer has been checked against a measurement.", "Forty cases on layers were searched again, from another seed and with twice the effort. In r²SCAN+rVV10, 76 bound states moved by 0.06 eV on average (5% of the binding), and three were lower by 0.2 to 0.9 eV. 126 reactions' tops moved by 0.15 eV (13% of their mean distance from the gas's level): 12 were lower by 0.2 to 1.3 eV, and 14 higher by 0.2 to 1.0. So the fastest rate at 250 °C moved over a hundredfold on 17 of 75 faces. Both searches share their potentials and their rules for sites, and can miss the same path.", "Outside the rates, energies are electronic ones, extrapolated to no smearing, with no zero-point, thermal or entropy terms and no spin–orbit coupling. They hold for this slab and coverage, and the slab's size wasn't varied for this case.", "These are calculated steps on ideal slabs, and no forecast of whether or where a film grows, even where the methods agree. A rule that we built on such steps called 22 of 50 published cases of selective deposition rightly (44%), where always saying “no selectivity” gets 25.", "The SiO₂ slab isn't in its lowest form. The values here count from the slab as it was prepared, unless they say otherwise."], "doubts": ["This is one patch of 1.5 nm² of one glass, whose sites differ from each other and from other patches'. It has strained small rings, and hollows about 5 Å deep."], "on_the_full_layer": {"the_layer_alone": {"room_above_the_roomiest_site_Å": 6.0, "gap_eV": {"r²SCAN+rVV10": 4.65, "HSE06-D3(BJ)": 5.95}, "band_edges_from_the_vacuum_eV": {"r²SCAN+rVV10": {"highest_filled": -6.53, "lowest_empty": -1.88}, "HSE06-D3(BJ)": {"highest_filled": -7.39, "lowest_empty": -1.44}}, "dipole_e_Å": -0.08}, "binding": {"value": {"quantity": "adsorption energy of the whole precursor, which is negative where it binds", "eV": {"r²SCAN+rVV10": -0.76, "HSE06-D3(BJ)": -0.67, "optB88-vdW": -0.89, "rev-vdW-DF2": -0.54, "ωB97M-V": -0.86}, "agreement": "The slab's 5 methods with dispersion agree on the sign, and span 0.35 eV, or 46% of r²SCAN+rVV10's value."}, "held_by": "bonding of its Hf to the face's O", "shortest_distances_Å": {"its Hf to the face's O": 2.39}, "height_of_its_Hf_above_the_undisturbed_layer's_highest_heavy_atom_Å": 1.0, "bader_charge_of_the_bound_molecule_e": -0.02}, "reactions": [{"sort": "exchange of its NMe₂ with the face's O–H", "equation": "O–H* + HfCp(NMe₂)₃ → O–Hf(C₅H₅)(NMe₂)₂* + HNMe₂"}], "not_searched": ["No attack on the inhibitor was searched, since none of the usual sorts suits it and this precursor.", "The clean face's reaction O–H* + HfCp(NMe₂)₃ → O–Hf(NMe₂)₃* + CpH wasn't searched here."], "rates": {"celsius": [150, 250, 350], "gas_pressure_Pa": 10, "log10_collisions_with_a_site_per_second": [4.1, 4.1, 4.0], "the_whole_molecule": {"vibrations": "estimated", "entropy_of_adsorption_J_per_mol_K_at_250_C_and_1_bar": -251, "desorption": {"log10_rate_constant_per_second": {"r²SCAN+rVV10": ["at once", "at once", "at once"], "rev-vdW-DF2": ["at once", "at once", "at once"], "optB88-vdW": [11.7, "at once", "at once"], "HSE06-D3(BJ)": ["at once", "at once", "at once"], "ωB97M-V": [12.0, "at once", "at once"]}}, "log10_share_of_sites_taken_if_it_did_not_react": {"r²SCAN+rVV10": [-9.1, -10.7, -11.7], "rev-vdW-DF2": [-11.8, -12.8, -13.5], "optB88-vdW": [-7.6, -9.4, -10.6], "HSE06-D3(BJ)": [-10.2, -11.5, -12.4], "ωB97M-V": [-7.9, -9.7, -10.9], "spread": [4.2, 3.4, 2.9]}}, "reactions": [{"equation": "O–H* + HfCp(NMe₂)₃ → O–Hf(C₅H₅)(NMe₂)₂* + HNMe₂"}]}}, "run_times": ["annealing of the layer with the learned potential PET-MAD and D3(BJ) (116 atoms): 482 s on 16 vCPUs (Intel Xeon).", "search for the precursor's poses on the layer with the learned potential PET-MAD and D3(BJ) (154 atoms): 913 s on 16 vCPUs (AMD EPYC).", "search for the precursor's reaction in the layer with the learned potential PET-MAD and D3(BJ) (154 atoms): 2,580 s on 16 vCPUs (AMD EPYC).", "r²SCAN+rVV10 relaxation of a molecule in the DFT code, with the learned potential PET-MAD choosing the steps (38 atoms): 79 s on 16 vCPUs (AMD EPYC).", "r²SCAN+rVV10 single point of a molecule in the DFT code, with a search for lower electronic states (38 atoms): 49 s on 16 vCPUs (AMD EPYC).", "r²SCAN+rVV10 relaxation, with the learned potential PET-MAD choosing the steps, 9 runs (116 to 154 atoms): 20 to 242 s each on 16 vCPUs (AMD EPYC, Intel Xeon).", "anneals by molecular dynamics, and relaxations with a learned potential, and not DFT, 2 runs (154 atoms): 198 to 215 s each on one shared H100.", "r²SCAN+rVV10 single point, with a search for lower electronic states, 5 runs (116 to 154 atoms): 62 to 480 s each on 16 vCPUs (AMD EPYC, Intel Xeon).", "r²SCAN+rVV10 search for a saddle in the DFT code, with the learned potential PET-MAD choosing the steps, 2 runs (154 atoms): 477 to 786 s each on 16 vCPUs (Intel Xeon).", "r²SCAN+rVV10 relaxation of a molecule in the DFT code, with the learned potential PET-MAD choosing the steps (10 atoms): 20 s on 8 vCPUs (AMD EPYC).", "r²SCAN+rVV10 single point of a molecule in the DFT code, with a search for lower electronic states (10 atoms): 21 s on 8 vCPUs (AMD EPYC).", "rev-vdW-DF2 single point, with a search for lower electronic states (116 atoms): 72 s on 16 vCPUs (AMD EPYC).", "optB88-vdW single point, with a search for lower electronic states (116 atoms): 177 s on 16 vCPUs (Intel Xeon).", "HSE06-D3(BJ) single point, with a search for lower electronic states (116 atoms): 244 s on 16 vCPUs (AMD EPYC).", "ωB97M-V single point, with a search for lower electronic states (116 atoms): 1,568 s on 16 vCPUs (Intel Xeon).", "rev-vdW-DF2 single point of a molecule in the DFT code, with a search for lower electronic states (38 atoms): 27 s on 16 vCPUs (AMD EPYC).", "optB88-vdW single point of a molecule in the DFT code, with a search for lower electronic states (38 atoms): 33 s on 16 vCPUs (AMD EPYC).", "HSE06-D3(BJ) single point of a molecule in the DFT code, with a search for lower electronic states (38 atoms): 15 s on one H200.", "ωB97M-V single point of a molecule in the DFT code, with a search for lower electronic states (38 atoms): 43 s on one H200.", "rev-vdW-DF2 single point of a molecule in the DFT code, with a search for lower electronic states (10 atoms): 14 s on 8 vCPUs (AMD EPYC).", "optB88-vdW single point of a molecule in the DFT code, with a search for lower electronic states (10 atoms): 15 s on 8 vCPUs (AMD EPYC).", "HSE06-D3(BJ) single point of a molecule in the DFT code, with a search for lower electronic states (10 atoms): 18 s on 8 vCPUs (AMD EPYC).", "ωB97M-V single point of a molecule in the DFT code, with a search for lower electronic states (10 atoms): 42 s on 8 vCPUs (AMD EPYC).", "rev-vdW-DF2 single points on 4 structures in the DFT code, with a search for lower electronic states (154 atoms): 245 s on 16 vCPUs (AMD EPYC).", "optB88-vdW single points on 4 structures in the DFT code, with a search for lower electronic states (154 atoms): 617 s on 16 vCPUs (Intel Xeon).", "HSE06-D3(BJ) single points on 4 structures in the DFT code, with a search for lower electronic states (154 atoms): 2,998 s on 16 vCPUs (Intel Xeon).", "ωB97M-V single points on 4 structures in the DFT code, with a search for lower electronic states (154 atoms): 7,413 s on 16 vCPUs (Intel Xeon).", "r²SCAN+rVV10 force constants by finite differences in the DFT code, 5 runs (38 to 154 atoms): 157 to 1,842 s each on 16 vCPUs (AMD EPYC, Intel Xeon)."]}